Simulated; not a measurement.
{"property": "capture of carriers at a defect's level", "host": "4H-SiC", "formula": "SiC", "space_group": "P6_3mc", "defect": "B on a site of C next to B on a site of Si", "symbol": "B_C–B_Si", "level": "(0/-1)", "lies_on": "the hexagonal site of Si and the quasi-cubic site of C", "series": ["Capture at the levels of B_C–B_Si in 4H-SiC", "Capture at the (0/-1) level of B_C in 4H-SiC, alone and with a neighbouring defect", "Capture at the (0/-1) level of B_Si in 4H-SiC, alone and with a neighbouring defect"], "method": "Every value is calculated by DFT, and not measured, in our plane-wave PAW DFT code. Each is under its method's name: the screened hybrid HSE06; DD-r²SCAN, which is r²SCAN with a share of 1/ε∞ = 0.151 of unscreened exact exchange; the middle-range hybrid HISS; or plain r²SCAN, whose gap is too narrow. The cell has 160 sites, on r²SCAN's lattice, with a shifted 2×2×2 k-mesh and smooth cutoffs centred on 390 eV (HSE06, DD-r²SCAN, HISS and r²SCAN). Each charge's start came from a search of many sites, shapes and spins in r²SCAN and HSE06, on an earlier build. HSE06 relaxed those starts. To find two states that a downhill path joins, one charge's structure is then given the other charge and relaxed. Each method relaxed both states at those spins, and followed each along the line through the minima, with closed shells kept unpolarised. Lower electronic states were searched for at both minima's structures, and not at the other points. The points take a looser SCF tolerance than the default, which moved a test's energy by under 0.2 meV. Where the carrier leaves its orbital on the defect, the difference of the two curves is extended as a straight line. Levels have Kumagai and Oba's correction (Phys. Rev. B 89, 195205), and count from that method's own band edges. The ions beyond the cell are added, as a second vibration that a point charge displaces, to the relaxation energies, Huang–Rhys factors, light, barriers and cross-sections. Cross-sections follow Alkauskas, Yan and Van de Walle (Phys. Rev. B 90, 075202), on each method's anharmonic curves. All take HSE06's electron–phonon coupling with the bands within 26 meV of the edge, uncorrected for the cell's charge, and a point charge's Sommerfeld factor at HSE06's harmonic mean mass. That analysis is by our own code. There is no spin–orbit coupling, dispersion term, vibrational entropy or narrowing of the gap by vibrations.", "lab_check": {"result": "This kind missed most of the marks that were set before it was compared with measurements. Only its levels passed. The figures are HSE06's, mostly for Si, Ge and GaN, and no gate oxide or silicon nitride was checked.", "levels": "Passed in HSE06 and DD-r²SCAN, and missed in the other two. 55 of 57 were found, and missed by 0.13 eV on average (10% of the gap), and by up to 0.67. DD-r²SCAN's missed by 0.13, HISS's by 0.18 and r²SCAN's by 0.28. Differences within a host missed by 0.14 eV, which is 90% of their mean size, though those over 0.2 eV had the right sign in 93% of pairs. The only three in oxides (Ga₂O₃ and ZnO) were all about 0.4 eV too shallow (34 to 71% of their depth). HSE06's gaps of GaN and AlN are 8% too narrow, and the other hybrids' 5 to 16% too wide. Oxides' gaps may be further off.", "relaxation_energies": "Missed. 20 were too large by 0.17 eV on average (53% of the measured mean), as an offset and not a factor, and the other hybrids' were larger still. In GaN about 0.07 eV of that comes from how the measured ones are defined. Changes within a host were good to 28%, and those over 0.1 eV had the right sign in 96% of pairs. Ten phonon energies were 37% too low, largely as they leave out the ions beyond the cell.", "light": "Missed. All 16 energies were too low, by 0.45 eV on average (17%; DD-r²SCAN's missed by 12% and HISS's by 11%) and by up to 1.3 in ZnO, though changes over 0.2 eV within a host all had the right sign. Ten widths in GaN were within 11% on average, but their order was unreliable.", "cross_sections": "Missed badly. 30 of 44 got a value. The 16 that release under three times their relaxation energy were off by a median factor of 10, and by up to 10⁵. The other 14 were off by a median factor of about 6,000, and by up to 10¹⁰ or more, nearly all too low, as were all 7 at attractive centres.", "barriers": "Missed. The cross-sections' own had a value for only 11, which missed by 0.02 eV on average, or as much as their size. Of the 16 classical barriers on the curves, 8 were under 0.1 eV, and the rest were 0.12 to 2.3 eV. So a high barrier or a small cross-section here doesn't show that the real capture is slow."}, "known_error": "A random sample, of 69 levels of 25 defects, was repeated in HSE06 in a cell about twice as large, at one k-point. In gaps over 2 eV the levels moved by 0.3% of the gap on average, the relaxation energies by 1.5% of their mean and the barriers by 5% of theirs. In narrower gaps those were 1.3%, 7% and 27%, the last mostly in a few cases. Cross-sections typically moved under twofold, but at worst by over 10⁵ (in Ge). By the later, fuller set of those repeats, about one in nine distances between the minima, and one in seven Huang–Rhys factors, moved by 10% or more. Searching 26 crossings in all coordinates changed their barriers by about 20% of their mean, and lowered 5 by over 0.1 eV. In a small cell, VASP's HSE06 repeated 172 sums of the two relaxation energies to 0.3% of their mean in the wider gaps, and to 0.5% in the narrower. In one more it ended in another electronic state, and was 55% higher. A barrier that rests on an extended curve is rough. Searching 61 defects again, with three times the random moves, found a lower state at 7 of their 183 stable charges (4%).", "definitions": "Q is the mass-weighted distance along the straight line from the higher charge's minimum (x = 0) to the lower's (x = 1). A charge's relaxation energy is its energy at the other's structure above its own minimum. Its phonon energy is from the cell's curvature along Q about that minimum, and its Huang–Rhys factor counts the phonons in its relaxation. A barrier on the curves is the least classical energy at which the two states meet, with the carrier at its band's edge. Tunnelling or a crossing off the line can make a real activation energy far lower, and a repulsive centre's field adds to it. Marcus's is (released − λ)²/4λ, for the mean relaxation energy λ, where the two are within twofold. A capture is inverted if it releases more than the final charge's relaxation energy. Light's energies are vertical ones, between the level and that band's edge. They're given where they lie in the gap and both charges keep the carrier on the defect, and don't show that it glows. A width is at half height, for a Gaussian. It takes one vibration along the line for all those in the cell, and so is narrower than they would give wherever soft and stiff ones both take part. A cross-section is for direct capture by many phonons alone, into one final structure, and is the coefficient over √(3kT/m), with the density-of-states mass. It leaves out capture through excited or hydrogen-like states, other vibrations, Auger capture and light, so a real one can be far larger. The carrier is taken to be in its band, though many oxides trap holes by themselves. A host's atom between the sites, with an empty site beside it, has sometimes just swung aside by about 1 Å, with its bonds whole. A small v is a vacancy.", "band_gap_eV": {"HSE06": 3.14, "DD-r²SCAN": 3.5, "HISS": 3.68, "r²SCAN": 2.61}, "level_above_valence_band_eV": {"HSE06": 1.42, "DD-r²SCAN": 1.49, "HISS": 1.78, "r²SCAN": 0.98}, "distance_between_the_minima_u½Å": {"HSE06": 1.41, "DD-r²SCAN": 1.4, "HISS": 1.45, "r²SCAN": 1.33}, "longest_move_of_an_atom_Å": {"HSE06": 0.29, "DD-r²SCAN": 0.29, "HISS": 0.3, "r²SCAN": 0.27}, "part_of_each_relaxation_energy_from_ions_beyond_the_cell_eV": 0.09, "states": [{"charge": 0, "net_spin_μB": 0, "structure_in_HSE06": "One B lies on a 4-fold site of C, with 3 Si at 1.93 Å. One B lies 0.44 Å from a 4-fold site of Si, with 3 C at 1.63 to 1.64 Å. Those two atoms are 2.54 Å apart.", "relaxation_energy_eV": {"HSE06": 0.72, "DD-r²SCAN": 0.71, "HISS": 0.89, "r²SCAN": 0.55}, "phonon_energy_meV": {"HSE06": 54, "DD-r²SCAN": 55, "HISS": 58, "r²SCAN": 51}, "Huang_Rhys_factor": {"HSE06": 12.0, "DD-r²SCAN": 12.0, "HISS": 14.0, "r²SCAN": 9.7}}, {"charge": -1, "net_spin_μB": 1, "structure_in_HSE06": "One B lies on a 4-fold site of C, with 3 Si at 1.93 to 1.94 Å and 1 B at 2.06 Å. One B lies on a 4-fold site of Si, with 3 C at 1.69 to 1.70 Å and 1 B at 2.06 Å. Those two atoms are 2.06 Å apart.", "relaxation_energy_eV": {"HSE06": 0.75, "DD-r²SCAN": 0.77, "HISS": 0.83, "r²SCAN": 0.69}, "phonon_energy_meV": {"HSE06": 59, "DD-r²SCAN": 60, "HISS": 60, "r²SCAN": 58}, "Huang_Rhys_factor": {"HSE06": 12.0, "DD-r²SCAN": 12.0, "HISS": 13.0, "r²SCAN": 11.0}}], "electron_capture": {"reaction": "B_C–B_Si(0) + e⁻ → B_C–B_Si(-1)", "centre": "neutral", "energy_released_eV": {"HSE06": 1.72, "DD-r²SCAN": 2.01, "HISS": 1.9, "r²SCAN": 1.62}, "Marcus's_barrier_eV": {"HSE06": 0.33, "DD-r²SCAN": 0.54, "HISS": 0.32, "r²SCAN": 0.41}, "emitted_light_eV": {"HSE06": 0.97, "DD-r²SCAN": 1.24, "HISS": 1.07, "r²SCAN": 0.93}, "its_width_at_0_K_eV": {"HSE06": 0.47, "DD-r²SCAN": 0.49, "HISS": 0.49, "r²SCAN": 0.47}, "absorbed_light_that_frees_the_carrier_eV": {"HSE06": 2.44, "DD-r²SCAN": 2.72, "HISS": 2.79, "r²SCAN": 2.18}, "direct_multiphonon_cross_section_at_300_K_cm²": {"HSE06": 2.1e-18, "DD-r²SCAN": 5.5e-20, "HISS": 6.9e-19, "r²SCAN": 3e-18}, "its_range_among_the_hybrids_in_decades": 1.6, "in_HSE06": {"coupling_eV_per_u½Å": 0.031, "coupling_taken_at": "B_C–B_Si(-1)", "Sommerfeld_factor_at_300_K": 1.0, "coefficient_at_300_K_cm³_per_s": 4.1e-11, "cross_section_cm²": {"150 K": 1.6e-18, "450 K": 3.9e-18}, "its_activation_energy_near_300_K_eV": 0.03}}, "hole_capture": {"reaction": "B_C–B_Si(-1) + h⁺ → B_C–B_Si(0)", "centre": "attractive", "energy_released_eV": {"HSE06": 1.42, "DD-r²SCAN": 1.49, "HISS": 1.78, "r²SCAN": 0.98}, "barrier_rests_on_an_extended_curve_in": "HSE06, DD-r²SCAN, HISS and r²SCAN", "Marcus's_barrier_eV": {"HSE06": 0.16, "DD-r²SCAN": 0.19, "HISS": 0.25, "r²SCAN": 0.05}, "emitted_light_eV": {"HSE06": 0.71, "DD-r²SCAN": 0.78, "HISS": 0.89, "r²SCAN": 0.43}, "its_width_at_0_K_eV": {"HSE06": 0.45, "DD-r²SCAN": 0.44, "HISS": 0.53}, "absorbed_light_that_frees_the_carrier_eV": {"HSE06": 2.17, "DD-r²SCAN": 2.27, "HISS": 2.61, "r²SCAN": 1.67}, "doubts_on_the_cross_section": "An attractive centre often captures much faster through its hydrogen-like states. A value over 2.6e-14 cm² passes what s-wave scattering allows at 300 K, so it only shows that the capture is very fast.", "direct_multiphonon_cross_section_at_300_K_cm²": {"HSE06": 6e-15, "DD-r²SCAN": 1.8e-15, "HISS": 2.2e-15, "r²SCAN": 7.1e-14}, "its_range_among_the_hybrids_in_decades": 0.5, "in_HSE06": {"coupling_eV_per_u½Å": 0.087, "coupling_taken_at": "B_C–B_Si(0)", "Sommerfeld_factor_at_300_K": 13.0, "coefficient_at_300_K_cm³_per_s": 5.5e-08, "cross_section_cm²": {"150 K": 9e-15, "450 K": 6.1e-15}, "its_activation_energy_near_300_K_eV": -0.01}}, "agreement_between_methods": {"the_level_lies": {"in the gap's lower half": "HSE06, DD-r²SCAN, HISS and r²SCAN"}, "the_lower_barrier_on_the_curves_is": {"the hole's": "HSE06, DD-r²SCAN, HISS and r²SCAN"}, "the_electron's_capture_is": {"inverted": "HSE06, DD-r²SCAN, HISS and r²SCAN"}, "the_hole's_capture_is": {"inverted": "HSE06, DD-r²SCAN, HISS and r²SCAN"}, "range_of_λ_among_the_hybrids_as_percent_of_its_mean": 16}, "atoms_in_HSE06": {"orbital_that_takes_the_carrier": "By Löwdin's projections at x = 0.5 and one k-point, which can make like atoms differ, it has 39% on B1 (mostly p) and 17% on B2 (mostly p), and 3% on the half of the atoms that is furthest from the defect.", "bonds_and_near_distances_that_change_most_Å_from_0_to_-1": ["B1–B2 2.544 → 2.055", "C1–B2 1.633 → 1.693", "C2–B2 1.634 → 1.693", "C3–B2 1.643 → 1.702", "Si5–C2 1.931 → 1.897", "Si4–C1 1.930 → 1.897"], "columns": "atom | place at x = 0, in Å from the defect's middle | move to x = 1, in Å | moments at x = 0 and 1, in μB | Bader charges likewise", "nearest_atoms": ["B1 | 0.00 -1.20 -0.42 | 0.00 0.27 0.10 | 0.00 0.29 | -1.95 -2.10", "B2 | 0.00 1.20 0.42 | 0.00 -0.19 -0.06 | 0.00 0.19 | 1.83 1.54", "C1 | -1.41 1.60 -0.30 | -0.02 0.01 -0.01 | 0.00 0.05 | -2.70 -2.69", "C2 | 1.41 1.61 -0.29 | 0.02 0.01 -0.01 | 0.00 0.05 | -2.70 -2.69", "C3 | 0.00 0.83 2.02 | 0.00 -0.02 0.03 | 0.00 0.05 | -2.70 -2.69", "Si1 | 0.00 -0.97 -2.33 | 0.00 0.00 0.08 | 0.00 0.04 | 2.76 2.70", "Si2 | -1.63 -1.90 0.32 | 0.06 0.04 -0.02 | 0.00 0.04 | 2.74 2.69", "Si3 | 1.63 -1.91 0.32 | -0.06 0.04 -0.02 | 0.00 0.04 | 2.74 2.69", "Si4 | -1.52 3.44 0.29 | 0.00 -0.02 -0.01 | 0.00 0.02 | 2.82 2.83", "Si5 | 1.52 3.44 0.29 | 0.00 -0.02 -0.01 | 0.00 0.02 | 2.82 2.83"]}, "curves_in_HSE06": {"columns": "x | Q in u½Å | the cell's energy in eV above its own minimum, of B_C–B_Si(0) | of B_C–B_Si(-1). Brackets mark a point that the curve leaves out, as one charge's electrons are changing their state there or before it, and a dash one that wasn't obtained.", "points": ["-1.83 | -2.57 | 2.604 | –", "-1.36 | -1.91 | 1.408 | (3.214)", "-0.91 | -1.28 | 0.611 | 2.207", "-0.46 | -0.64 | 0.151 | 1.337", "0.00 | 0.00 | 0.000 | 0.663", "0.25 | 0.35 | 0.042 | 0.388", "0.50 | 0.70 | 0.165 | 0.181", "0.75 | 1.06 | 0.362 | 0.048", "1.00 | 1.41 | 0.628 | 0.000", "1.43 | 2.02 | 1.258 | 0.181", "1.77 | 2.49 | (1.841) | 0.651", "2.09 | 2.95 | – | (1.171)", "2.52 | 3.55 | – | (3.461)"]}, "host_crystal": {"primitive_cell_Å": ["3.0779 0.0000 0.0000", "-1.5390 2.6655 0.0000", "0.0000 0.0000 10.0772"], "supercell_matrix": [[0, 4, 0], [2, -1, -1], [-5, -2, 0]], "nearest_image_Å": 12.3, "means_over_directions_in_r²SCAN": {"optical_permittivity": 6.64, "static_permittivity": 10.0, "mean_longitudinal_optical_phonon_meV": 121}, "masses_of_one_band_and_valley_in_HSE06": {"electron": {"density_of_states": 0.35, "harmonic_mean": 0.34}, "hole": {"density_of_states": 1.6, "harmonic_mean": 0.68}}}, "run_times": ["HSE06 relaxation and search for lower electronic states in our DFT code, 3 runs (160 atoms): 19 to 26 s each on one H100.", "HSE06 in our DFT code: both charges' relaxations, the points of both curves, and the searches for lower electronic states (160 atoms): 200 s on one H100.", "HSE06 relaxation of the perfect supercell, and band edges in the primitive cell, in our DFT code (160 atoms): 12 s on one H200.", "HSE06 electron–phonon couplings with the band edges in our DFT code (160 atoms): 100 s on one H100.", "DD-r²SCAN in our DFT code: both charges' relaxations, the points of both curves, and the searches for lower electronic states (160 atoms): 220 s on one H100.", "DD-r²SCAN relaxation of the perfect supercell, and band edges in the primitive cell, in our DFT code (160 atoms): 15 s on one H100.", "HISS in our DFT code: both charges' relaxations, the points of both curves, and the searches for lower electronic states (160 atoms): 208 s on one H100.", "HISS relaxation of the perfect supercell, and band edges in the primitive cell, in our DFT code (160 atoms): 33 s on one H200.", "r²SCAN in our DFT code: both charges' relaxations, the points of both curves, and the searches for lower electronic states (160 atoms): 817 s on 32 vCPUs (AMD EPYC 9755).", "r²SCAN relaxation of the perfect supercell, and band edges in the primitive cell, in our DFT code (160 atoms): 17 s on 32 vCPUs (AMD EPYC)."]}